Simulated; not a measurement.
{"formula": "CaMn2Ga9", "space_group": "P6/mmm", "property": "optical response and colour of a metal", "method": {"name": "r²SCAN", "program": "dft", "known_error": "In our tests on 21 metals, its reflectance near 633 nm missed the measured one by 4 percentage points in the median, but by 19 to 28 in copper, TiN and AuAl₂, and in an earlier test by 38 in VN."}, "notes": ["The spectrum is that of independent particles, without local fields or spin–orbit coupling. The free electrons' damping isn't calculated, but taken as 0.1 eV. The transitions between bands are smeared by 0.1 eV, and their lifetimes, which would smooth peaks and dips, are left out.", "A reflectance is a flat surface's at normal incidence, and the colour is that of its mirror reflection in daylight. They and ε are means over polarisations. The film is free-standing and has that mean ε, and the sunlight is AM1.5G. The sphere is far smaller than the wavelength, and a value for a range is a mean over photon energy. The dip is the lowest clear local minimum from 390 to 750 nm, and its place is only rough.", "These are the figures of the magnetic order that is given, and can change much with that order. The plasma energy and colour can be far off if the moments are false.", "The lowest plasmon is taken as the first energy at which ε₁ rises through zero with an ε₂ under 2, or under 5 if that zero is sharp. The strongest peak of energy loss can lie far higher. Over 8 eV ε₁ often grazes zero, so the plasmon can be many eV wide, and another zero could have counted. Its energy hasn't been tested against measurement.", "The remaining notes are on the crystal's structure and ground state.", "r²SCAN can give a metal moments that are too large, or that the real one lacks, and can choose the wrong order."], "structure": {"cell": {"a": 8.115, "c": 3.712}, "sites": [["Ca", "1a", 0, 0, 0], ["Mn", "2c", "1/3", "2/3", 0], ["Ga", "3f", 0.5, 0, 0], ["Ga", "6m", 0.2024, 0.4048, 0.5]], "relaxed_in": "r²SCAN", "starting_structure": "a calculated one from the Alexandria database"}, "values": {"unscreened_plasma_energy_of_free_electrons_eV": 2.9, "least_unscreened_plasma_energy_over_polarisations_eV": 2.34, "polarisation_of_plasmon_and_onset": "along c", "lowest_plasmon_eV": 14.31, "interband_onset_eV": null, "reflectance_percent": {"450 nm": 62, "550 nm": 56, "633 nm": 60, "650 nm": 59}, "permittivity_at_633_nm": {"ε1": 5.2, "ε2": 33}, "dip_in_reflectance": {"wavelength_nm": 550, "reflectance_percent": 56}, "interband_ε2": {"0.5 eV": 66, "0.75 eV": 42, "1 eV": 41, "1.25 eV": 40, "1.5 eV": 29, "2 eV": 32, "3 eV": 23, "5 eV": 9.4}, "colour_CIELAB": {"L*": 81, "a*": 2, "b*": -3, "C*": 4}, "sunlight_absorbed_by_an_opaque_piece_percent": 40, "daylight_through_a_10_nm_film_percent": 15, "width_of_hyperbolic_range_eV": 0.0, "absorption_of_a_small_sphere_in_water_um2_per_um3": {"400 to 700 nm": 9.2, "700 to 1350 nm": 3.7}, "mean_interband_ε2_from_800_to_2500_nm": 41}, "ground_state": {"method": "r²SCAN", "program": "dft", "energy_above_hull_meV_per_atom": 109, "magnetic_order": "antiferromagnetic"}, "notes_on_the_results": {"notes": ["The free electrons' plasma energy is 2.90 eV (2.3 across c and 3.8 along c). The plasmon is given for light polarised along c, where the crystal conducts best. That polarisation's ε₁ first rises through zero at 0.81 eV, but with an ε₂ of 24 that is too damped to count as a plasmon. The lowest zero that is sharp, or has little loss, is the plasmon at 14.31 eV.", "For light polarised along c, the ε₂ of the transitions between bands is already over 1 at 0.3 eV, the lowest energy that is looked at, so no onset is given. A clear window, in which it stays under 1 just above the plasmon, is looked for only where the plasmon lies under 5 eV.", "The absorption of a small sphere of it in water has no strong, clear peak between 0.5 and 5 eV, but rises to 51 μm² per μm³ by 5 eV. The sphere's plasmon needs ε₁ near −3.5 and a small ε₂.", "From 0.3 eV, the lowest energy that is looked at, to 0.81 eV, ε₁ is negative for one polarisation and positive for another, and that is the widest of several such stretches. But to count as hyperbolic it has to be larger in size than ε₂ in both, and no such range is 0.05 eV wide. Within that stretch it comes nearest at 0.40 eV, where ε is 31 + 90i across c and −63 + 65i along c."]}, "run_times": {"this_property": ["r²SCAN single point with independent-particle optics (12 atoms, 468 k-points, 158 bands, k·p interpolation between the k-points, spin-polarised): 56 s on 16 vCPUs (AMD EPYC)."]}}